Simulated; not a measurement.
{"formula": "CaNiH3BP2O10", "space_group": "C2/c", "property": "surface energy and band edges", "of": {"face": "(1 0 -1)", "termination": "O (out of 3 O), with PO at 1.50 Å, H at 1.67 Å, 2 O (out of 3 O) at 2.21 Å and O at 2.41 Å beneath it as cut"}, "method": {"name": "r²SCAN+U (U = 2.4 eV on Ni) on a slab, with HSE06 for the band edges that are marked so", "program": "dft", "known_error": "Magnets with a gap are untested, and on ten faces of other crystals ionisation energies were on average 0.8 eV too low in r²SCAN and 0.4 eV off in HSE06, and up to 1.7 and 1.1 too low. No slab in those tests had a U."}, "notes": ["The slab was started in the crystal's magnetic order, and no other was tried at the face.", "The band edges are the crystal's own, and leave out the face's states in the gap.", "The moments are sizes, for each element's outermost atoms, however deep those lie. Each is within a sphere whose radius is about 0.4 of its atom's shortest bond, so a change in that bond at the face changes the value by that alone.", "The cut isn't flat, but goes round some atoms.", "The cut breaks 9.3 Ca–O (2.45 to 2.51 Å) and 4.7 Ni–O (2.06 Å) bonds per nm², besides 4.7 H···O (2.07 Å) hydrogen bonds, for the two new faces together.", "With a U, the d or f electrons at a face may have several states, and no other was sought.", "The slab is bare and stoichiometric. A learned potential (PET-OMat) chose its cut and starting positions, from which r²SCAN+U relaxed it, with its middle held. A reconstruction may have been missed.", "The remaining notes are on the crystal's structure and ground state.", "In our tests on oxides of divalent Mn or Ni, the gap in r²SCAN with a U was mostly too narrow, by up to 1.8 eV.", "r²SCAN+U can choose the wrong magnetic order, or give one to a crystal that really has none."], "values": {"surface_energy_J_per_m2": 0.83, "ionisation_energy_eV": 9.65, "electron_affinity_eV": 4.57, "ionisation_energy_hse06_eV": 10.36, "electron_affinity_hse06_eV": 4.05, "gap_at_face_eV": 3.35, "filled_surface_states_above_valence_top_eV": 1.21, "empty_surface_states_below_conduction_bottom_eV": 0.52, "tensile_surface_stress_averaged_over_directions_N_per_m": 0.0, "outer_atoms_move_out_from_slab_middle_A": {"O": 0.0}, "moment_within_spheres_of_topmost_atoms_μB": {"Ni": 1.69}, "their_moment_within_spheres_in_the_crystal_μB": {"Ni": 1.74}}, "structure": {"cell": {"a": 10.275, "b": 8.308, "c": 9.156, "beta": 116.02}, "sites": [["Ca", "4e", 0, 0.1262, 0.25], ["Ni", "4c", 0.25, 0.25, 0], ["H", "4d", 0.25, 0.25, 0.5], ["H", "8f", 0.0149, 0.3253, 0.5828], ["B", "4e", 0, 0.5254, 0.25], ["P", "8f", 0.2168, 0.0664, 0.673], ["O", "8f", 0.0589, 0.3831, 0.8998], ["O", "8f", 0.1153, 0.4124, 0.2558], ["O", "8f", 0.1573, 0.1902, 0.5291], ["O", "8f", 0.1625, 0.1039, 0.7985], ["O", "8f", 0.1645, 0.1032, 0.1134]], "relaxed_in": "r²SCAN+U (U = 2.4 eV on Ni)", "starting_structure": "a measured one from the Crystallography Open Database", "slab": {"atoms": 180, "thickness_A": 20.4, "surface_cell": {"a": 8.31, "b": 10.34, "gamma": 90.0}}}, "ground_state": {"method": "r²SCAN+U", "program": "dft", "energy_above_hull_meV_per_atom": 0, "magnetic_order": "antiferromagnetic"}, "run_times": {"this_property": ["The learned potential PET-OMat, first guess at the structure, which DFT may not use (36 atoms): 8 s on 4 vCPUs (Intel Xeon).", "The learned potential PET-OMat, screening and relaxations of candidate slabs, 8 runs: from 11 s (at most 96 atoms) to 17 min (at most 200 atoms, 10 faces) on 16 vCPUs, summing to 39 min.", "r²SCAN+U single point, 23 runs (spin-polarised): from 11 s (36 atoms, 36 k-points) to 24 min (108 atoms, 81 k-points, cell with vacuum) on 16 vCPUs (Intel Xeon), summing to 1.9 h.", "r²SCAN+U single point, 2 runs (180 atoms, 45 k-points, spin-polarised, cell with vacuum): 19 to 31 min each on 32 vCPUs (Intel Xeon).", "r²SCAN+U relaxation in a fixed cell, 7 runs (spin-polarised, cell with vacuum): from 2.2 min (108 atoms, 4 k-points, 7 steps) to 24 min (180 atoms, 18 k-points, 5 steps) on 16 vCPUs (Intel Xeon), summing to 59 min.", "r²SCAN+U single point with band energies, 4 runs (spin-polarised): from 19 s (36 atoms, 16 k-points, bands at 1 k-point) to 11 min (180 atoms, 6 k-points, bands at 17 k-points, cell with vacuum) on 16 vCPUs (Intel Xeon), summing to 16 min.", "r²SCAN+U single point with band energies (180 atoms, 45 k-points, bands at 17 k-points, spin-polarised, cell with vacuum): 27 min on 32 vCPUs (Intel Xeon).", "HSE06 single point with band energies (36 atoms, 16 k-points, bands at 3 k-points, spin-polarised): 2.4 min on 16 vCPUs (Intel Xeon).", "HSE06 single point, 3 runs (spin-polarised, cell with vacuum): from 2.7 min (72 atoms, 4 k-points) to 19 min (108 atoms, 8 k-points) on 16 vCPUs (Intel Xeon), summing to 35 min.", "Together these used 112 vCPU-hours.", "These runs were for 5 cuts of its faces together."]}}